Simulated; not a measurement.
{"subject": "Diffusion of one Co adatom on Cu(111) with Mn in a quarter of its top layer", "series": ["Adatoms on Cu(111) with Mn in a quarter of its top layer, in which the adatom changes", "Co adatoms on Cu(111), with a solute in a quarter of its top layer, in which the solute changes"], "substrate": "The cell has Cu₆₀Mn₄ and one adatom, in 10.08 × 10.08 Å at 60°, and is 21.7 Å high. It was cut from the fcc crystal (a = 3.564 Å in PBEsol), with close-packed rows along x, and its lowest 32 atoms are held. The added element's arrangement is a chosen model, p(2×2), and wasn't compared with others, such as mixed, clustered or misfitted ones. In PBEsol the slab's moments of over 0.3 μB are all parallel. The clean slab was relaxed in each semilocal method, also from one random shake, which found nothing lower by over 0.02 eV. No other reconstruction was tried, whatever the real face does.", "method": {"PBEsol": "Plane-wave PAW in the DFT code, with a cutoff of 420 eV (the middle of a smooth one), 3 × 3 k-points centred on Γ, Gaussian smearing of 0.15 eV extrapolated to zero, and a dipole correction. Spin is collinear, with a free moment. Each site and saddle is converged to 0.03 eV/Å on DFT's own forces, and each saddle's DFT curvature along its path is negative or nearly zero, unless a doubt says otherwise. Forces had an SCF tolerance of 1e-6 eV an atom, which is looser than the default. Each energy had the default, and the program's search for lower electronic states. In a magnetic slab that search keeps the order of the slab's moments.", "r²SCAN+rVV10": "Converged in the same way at its own lattice constant (-0.1%), with a cutoff of 510 eV. PBEsol's points didn't give its barriers, so it had a search of its own, from those paths.", "RPBE": "Converged in the same way at its own lattice constant (+3.1%), with a cutoff of 420 eV. PBEsol's points didn't give its barriers, so it had a search of its own, from those paths.", "search": "The learned potential PET-OMat-S v1.0.0, corrected to this case's 18 PBEsol points, proposed the structures. From 10 unlike places it found 2 sites and traced 4 paths between sites, and 6 exchanges with one surface atom, of which DFT followed the lowest if it came within about 0.6 eV of the hops. Every energy here is DFT's, but which sites a saddle joins, and the stability of each point in other directions, rest on that corrected potential. An exchange that DFT didn't follow can still end far below the adatom's lowest site.", "left_out": "The energies have no zero-point or thermal part, and no spin–orbit coupling. The cell is neutral, and the surface has no defects but those named."}, "known_errors": ["No measurement on a strained, capped, alloyed or partly covered metal was compared. Against 87 measured barriers on flat faces, mostly of metals, r²SCAN+rVV10's median error is 26% (0.08 eV), more often too high than too low, which misses our mark of 20%. Between cases that share an adatom or a substrate and differ by over 0.1 eV, it has the right order in 169 of 186 pairs, with a mean error of 47% of the mean difference. The measurements have errors too, and those of different laboratories sometimes differ severalfold. On the 67 that all three have, the median errors are 25% in r²SCAN+rVV10, 26% in PBEsol and 19% in RPBE.", "Against 26 measured adsorption energies of metal atoms, nearly all on metals, r²SCAN+rVV10's median error is 26% (0.53 eV; always guessing the measured median gives 15%), and it binds too strongly in 21. That misses our mark of 10%.", "A harder search from other starts, begun on another potential, was made for 24 random cases of this sort. It changed none of 31 barriers by over 0.03 eV, and 2 more had a value in only one of the searches. Rearranged structures are only met by chance, and it met one over 0.1 eV below the usual search's lowest in 1 of those cases. In one its lowest site was 1.6 eV (20%) higher.", "In 15 random cases on flat metals, two more layers with a finer k-mesh and more vacuum changed barriers by a mean of 0.01 eV (2% of their mean size) and at most 0.03 eV, and adsorption energies by a mean of 0.04 eV (1% or less of their mean size) and at most 0.14 eV. In 1 case the larger cell gave no barrier. In one more the two cells' lowest sites were unlike structures, 2.8 eV apart.", "In 11 random cases on flat metals, a wider cell changed barriers by a mean of 0.01 eV (3% of their mean size) and at most 0.07 eV, and adsorption energies by a mean of 0.04 eV (1% of their mean size) and at most 0.11 eV. In one more the two cells' lowest sites were unlike structures, 1.1 eV apart."], "meanings": "An adsorption energy is from the clean slab and the free atom, and is negative where the atom binds. A barrier for hopping is the highest saddle on the lowest route that was found from the adatom's lowest site to a copy of it, less that site's energy. A structure counts as rearranged, and not as a site, if an atom of the slab has left its place, or if the adatom lies over 2 Å below where it would touch the slab from above (by covalent radii). In an exchange the adatom takes a surface atom's place, and that atom becomes the adatom. Its barrier also counts from the lowest site.", "doubts": ["Some of these results are doubtful; see the notes after them."], "energies_eV": {"barrier for hopping, in the easiest direction": {"PBEsol": 0.201, "r²SCAN+rVV10": 0.38, "RPBE": 0.057}, "barrier for exchange with a surface atom": {"r²SCAN+rVV10": 0.954}, "adsorption energy": {"PBEsol": -3.758, "r²SCAN+rVV10": -3.33, "RPBE": -2.577}}, "agreement_between_methods": ["The barrier for hopping spans 0.323 eV among these 3 methods, or 152% of their mean size.", "The adsorption energy spans 1.181 eV among these 3 methods, or 37% of their mean size.", "They agree on the sign of each energy that more than one of them gives."], "rates_per_second": {"about": "At 25, 100, 250 and 400 °C, for crossing one copy of that saddle from the site that its barrier counts from, by transition-state theory with no tunnelling or recrossing. Every method takes PBEsol's prefactors, which treat the adatom alone, on a held slab, as a quantum harmonic oscillator. The prefactors haven't been checked against measurements, and an error of 0.1 eV in a barrier changes a rate 49-fold at 25 °C and 5.6-fold at 400 °C.", "hopping, in the easiest direction": {"prefactor": "3.3e12, 3.2e12, 3.2e12, 3.2e12 (from vibrations of 2.8, 3.6 and 6.5 THz at the site, and 3.3 and 6.3 THz across the saddle)", "note": "The barrier is under 3 kT from 25 °C in RPBE. The motion is then no longer by separate hops, and the rate is only a scale.", "PBEsol": "1.3e9, 6.3e9, 3.7e10, 1.0e11", "r²SCAN+rVV10": "1.2e6, 2.4e7, 7.0e8, 4.6e9", "RPBE": "3.5e11, 5.5e11, 9.1e11, 1.2e12", "fastest_over_slowest": "2.9e5, 2.3e4, 1.3e3, 2.6e2"}, "exchange with a surface atom": {"prefactor": "3.3e12, 3.2e12, 3.2e12, 3.2e12 (assumed to be that for hopping in the easiest direction, so these rates may be tenfold off or more)", "r²SCAN+rVV10": "2.4e-4, 4.2e-1, 2.1e3, 2.3e5"}}, "routes_in_PBEsol": {"barrier for hopping, in the easiest direction": "Routes of this height span the whole plane. On the corrected potential one of them has 3 moves, of 2.9, 1.2 and 1.2 Å, and advances by (-2.5, 4.4) Å."}, "sites_and_saddles_in_PBEsol": {"lowest site": {"place": "0.2 Å from an fcc hollow (above no atom of the second layer)", "nearest_neighbours_A": "1 Mn at 2.14, 1 Cu at 2.34, 1 Cu at 2.35", "height_over_the_clean_slab's_outermost_atom_A": 1.59, "most_displaced_atom_of_the_slab": "Mn, by 0.15 Å", "adatom's_Bader_charge_e": 0.04, "adatom's_Hirshfeld_moment_muB_along_the_top_layer's": 1.95, "change_in_the_work_function_eV": -0.39, "atoms_around_the_adatom_A": "Co 0.00 0.00 0.00; Mn 0.00 1.27 -1.73; Cu -1.29 -0.97 -1.70; Cu 1.30 -0.97 -1.70; Cu -2.49 1.22 -1.65; Cu 2.50 1.22 -1.65; Cu 0.00 -3.13 -1.70; Cu -1.26 0.50 -3.77; Cu 1.27 0.50 -3.77; Cu -1.26 3.41 -1.71; Cu 1.26 3.41 -1.71; Cu 0.00 -1.68 -3.76"}, "saddle of the hop": {"energy_over_the_lowest_site_eV": 0.201, "place": "an hcp hollow (above an atom of the second layer)", "nearest_neighbours_A": "1 Cu at 2.29, 1 Cu at 2.30, 1 Cu at 2.31", "height_over_the_clean_slab's_outermost_atom_A": 1.59, "most_displaced_atom_of_the_slab": "Cu, by 0.08 Å", "adatom's_Bader_charge_e": 0.09, "adatom's_Hirshfeld_moment_muB_along_the_top_layer's": 1.99, "change_in_the_work_function_eV": -0.46, "adatom's_rough_share_of_the_motion_along_the_path": 0.68, "atoms_around_the_adatom_A": "Co 0.00 0.00 0.00; Cu 1.30 0.75 -1.74; Cu -1.34 0.73 -1.72; Cu -0.03 -1.53 -1.72; Mn -0.03 2.87 -1.54; Mn 2.47 -1.46 -1.54; Mn -2.54 -1.47 -1.55; Cu -0.03 -0.02 -3.76"}, "other site 1": {"energy_over_the_lowest_site_eV": 0.025, "place": "0.3 Å from an hcp hollow (above an atom of the second layer)", "nearest_neighbours_A": "1 Mn at 2.13, 1 Cu at 2.35, 1 Cu at 2.36", "height_over_the_clean_slab's_outermost_atom_A": 1.59, "most_displaced_atom_of_the_slab": "Mn, by 0.17 Å", "adatom's_Bader_charge_e": 0.05, "adatom's_Hirshfeld_moment_muB_along_the_top_layer's": 1.96, "change_in_the_work_function_eV": -0.39, "atoms_around_the_adatom_A": "Co 0.00 0.00 0.00; Mn -1.07 0.58 -1.75; Cu 1.52 0.57 -1.70; Cu 0.24 -1.64 -1.69; Cu 0.23 2.72 -1.65; Cu -2.27 -1.61 -1.66; Cu 2.76 -1.63 -1.69; Cu 0.24 -0.17 -3.78; Cu -2.29 2.75 -1.71; Cu -3.55 0.56 -1.71"}}, "in_the_other_searches": {"r²SCAN+rVV10": {"lowest site": {"place": "an fcc hollow (above no atom of the second layer)", "nearest_neighbours_A": "2 Cu at 2.35, 1 Cu at 2.41", "size_of_the_adatom's_moment_muB": 2.12}, "saddle of the easiest hop": {"place": "0.4 Å from a bridge", "nearest_neighbours_A": "1 Cu at 2.26, 1 Mn at 2.43", "size_of_the_adatom's_moment_muB": 2.21}}, "RPBE": {"lowest site": {"place": "an fcc hollow (above no atom of the second layer)", "nearest_neighbours_A": "1 Mn at 2.28, 2 Cu at 2.41", "size_of_the_adatom's_moment_muB": 2.05}, "saddle of the easiest hop": {"place": "a bridge", "nearest_neighbours_A": "1 Cu at 2.34, 1 Cu at 2.35, 1 Mn at 2.56", "size_of_the_adatom's_moment_muB": 2.05}}}, "clean_surface": {"work_function_eV": {"PBEsol": 4.82, "r²SCAN+rVV10": 4.67, "RPBE": 4.46}, "top_layer's_d_band_centre_from_the_Fermi_level_eV": {"PBEsol": {"Cu": -2.75, "Mn": -0.84}}, "largest_Hirshfeld_moment_of_an_atom_muB": {"PBEsol": 3.82, "r²SCAN+rVV10": 4.22, "RPBE": 4.04}}, "free_atom": {"moment_muB": {"PBEsol": 3.0, "r²SCAN+rVV10": 3.0, "RPBE": 3.0}}, "notes_on_the_results": {"doubts": ["The separate search in RPBE gave a lower barrier for hopping in the easiest direction. Its saddle isn't quite PBEsol's, so the difference may be a missed path's, and not the functional's."]}, "run_times": ["r²SCAN+rVV10 relaxation of a bulk metal in the DFT code (1 atoms): 8 s on 8 vCPUs (AMD EPYC).", "r²SCAN+rVV10 relaxation of a clean slab (64 atoms): 544 s on 16 vCPUs (AMD EPYC).", "PBEsol relaxation of a bulk metal in the DFT code (1 atoms): 7 s on 8 vCPUs (AMD EPYC).", "PBEsol relaxation of a clean slab, 2 runs (64 atoms): 39 to 320 s each on 16 vCPUs (AMD EPYC).", "search for sites and paths on the learned potential PET-OMat-S v1.0.0 (65 atoms): 201 s on 8 vCPUs (Intel Xeon).", "PBEsol single points that steer the search in the DFT code, 5 runs (65 atoms): 195 to 749 s each on 16 vCPUs (AMD EPYC, Intel Xeon, Intel Xeon 6975P-C).", "search for sites and paths on the learned potential PET-OMat-S v1.0.0, corrected to the DFT points so far, 13 runs (65 atoms): 135 to 394 s each on 8 vCPUs (AMD EPYC, Intel Xeon).", "PBEsol points that settle a minimum, and its search for lower states, in the DFT code, 2 runs (65 atoms): 1,226 to 1,495 s each on 16 vCPUs (Intel Xeon 6975P-C).", "PBEsol points that settle a saddle, and its search for lower states, in the DFT code, 2 runs (65 atoms): 866 to 943 s each on 16 vCPUs (AMD EPYC).", "PBEsol single point of a clean slab, with the search for lower states, in the DFT code (64 atoms): 311 s on 16 vCPUs (AMD EPYC).", "PBEsol states of a free atom in the DFT code (1 atoms): 26 s on 8 vCPUs (AMD EPYC).", "PBEsol single points for the adatom's vibrations in the DFT code, 2 runs (65 atoms): 471 to 1,008 s each on 16 vCPUs (Intel Xeon, Intel Xeon 6975P-C).", "r²SCAN+rVV10 single point of a clean slab, with the search for lower states, in the DFT code (64 atoms): 504 s on 16 vCPUs (AMD EPYC).", "r²SCAN+rVV10 states of a free atom in the DFT code (1 atoms): 152 s on 8 vCPUs (AMD EPYC).", "r²SCAN+rVV10 points that settle a minimum, and its search for lower states, in the DFT code, 4 runs (65 atoms): 1,556 to 4,187 s each on 16 vCPUs (AMD EPYC, Intel Xeon).", "r²SCAN+rVV10 points that settle a saddle, and its search for lower states, in the DFT code, 5 runs (65 atoms): 1,668 to 10,738 s each on 16 vCPUs (AMD EPYC, Intel Xeon, Intel Xeon Platinum 8488C).", "r²SCAN+rVV10 single points that steer the search in the DFT code, 5 runs (65 atoms): 468 to 1,564 s each on 16 vCPUs (AMD EPYC, Intel Xeon, Intel Xeon 6975P-C).", "RPBE relaxation of a bulk metal in the DFT code (1 atoms): 6 s on 8 vCPUs (AMD EPYC).", "RPBE relaxation of a clean slab, 2 runs (64 atoms): 53 to 286 s each on 16 vCPUs (AMD EPYC).", "RPBE single point of a clean slab, with the search for lower states, in the DFT code (64 atoms): 270 s on 16 vCPUs (AMD EPYC).", "RPBE states of a free atom in the DFT code (1 atoms): 30 s on 8 vCPUs (AMD EPYC).", "RPBE points that settle a minimum, and its search for lower states, in the DFT code, 3 runs (65 atoms): 1,728 to 2,297 s each on 16 vCPUs (AMD EPYC 9755, Intel Xeon).", "RPBE points that settle a saddle, and its search for lower states, in the DFT code, 4 runs (65 atoms): 1,375 to 4,491 s each on 16 vCPUs (AMD EPYC, Intel Xeon).", "RPBE single points that steer the search in the DFT code, 2 runs (65 atoms): 769 to 987 s each on 16 vCPUs (AMD EPYC 9755, Intel Xeon)."]}